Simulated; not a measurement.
{"formula": "UCr5P3", "space_group": "P2_1/m", "property": "Bader charges", "method": {"name": "r²SCAN, with Bader's analysis of the density", "program": "our DFT code", "known_error": "In our tests on over 100 crystals, our DFT code's and VASP's mean charges of an element differed by 0.01 e in the median, and by about 0.3 e at most, in perchlorates, where our DFT code's match a calculation with all the electrons."}, "notes": ["Sites are numbered by element in the order of the structure's list, and are given only where an element's atoms differ by 0.05 e or more.", "A Bader charge is not an oxidation state: in a salt it's usually smaller, and in an alloy it also counts how the atoms share the space.", "Our own script averages the atoms' charges, and gives any maximum of the density on a bond between two like atoms of a non-metal or metalloid to those atoms.", "Electrons between the atoms, as in an electride, count as an atom's unless the density has a maximum there.", "The values leave out spin–orbit coupling.", "The remaining notes are on the crystal's structure and ground state.", "r²SCAN puts the magnetic metals Cr, Fe and Co too low in energy beside many of their compounds, so one that has been made can seem unstable, most of all where that element is among its competing phases.", "A partly filled 5f shell has several states in r²SCAN, and a calculation can end in one that is up to 0.1 eV per atom above the lowest, with another gap and another ranking of the magnetic orders. In our tests, r²SCAN's volumes for metals with moments on uranium ran from 4% too small to 7% too large.", "DFT can miss strong correlation in the 5f bands of uranium, so the real states at the Fermi level may be quite different.", "r²SCAN can give a metal moments that are too large, or that the real one lacks, and can choose the wrong order.", "r²SCAN's large moments on Cr made several metals' volumes over 5% too large in our tests."], "caution": "The crystal's structure or ground state is in some doubt; see the notes after the results.", "values": {"mean_charges_e": {"U": 1.45, "Cr": 0.65, "P": -1.56}, "charges_of_unlike_sites_e": {"Cr1": 0.62, "Cr2": 0.57, "Cr3": 0.61, "Cr4": 0.82, "Cr5": 0.62, "P1": -1.55, "P2": -1.54, "P3": -1.6}, "mean_basin_volumes_Å3": {"U": 19.5, "Cr": 11.1, "P": 17.8}}, "structure": {"cell": {"a": 7.212, "b": 3.736, "c": 9.706, "beta": 100.12}, "sites": [["U", "2e", 0.1922, 0.25, 0.2769], ["Cr", "2e", 0.0804, 0.25, 0.5894], ["Cr", "2e", 0.3821, 0.25, 0.008], ["Cr", "2e", 0.4603, 0.25, 0.5832], ["Cr", "2e", 0.6825, 0.25, 0.2268], ["Cr", "2e", 0.8678, 0.25, 0.9927], ["P", "2e", 0.1027, 0.25, 0.8436], ["P", "2e", 0.5682, 0.25, 0.8332], ["P", "2e", 0.7492, 0.25, 0.4874]], "relaxed_in": "r²SCAN", "starting_structure": "a calculated one from the Materials Project"}, "ground_state": {"method": "r²SCAN", "program": "our DFT code", "energy_above_hull_meV_per_atom": 1, "magnetic_order": "antiferromagnetic"}, "notes_on_the_results": {"notes": ["The remaining notes are on the crystal's structure and ground state.", "The ground state's moments on uranium are the spins alone, without the orbital moments that spin–orbit coupling brings. The real moments on uranium, and their order, may be quite different, and in many such metals they vanish."]}, "run_times": {"this_property": ["Our DFT code, r²SCAN single point with Bader charges (18 atoms, 360 k-points, spin-polarised): 5.7 min on 16 vCPUs (AMD EPYC)."]}}